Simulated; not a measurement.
{"series": "Core levels of the products of the adsorption of the compounds MF3 on bare NiAl(110)", "what_changes": "the central atom M", "about": "These values are gathered from the members' own records, and the series may have further members that aren't given here. A pair of members is compared in the methods that have both. The methods disagree on it if two put it in opposite orders, each by more than any stated margin, and it's otherwise too close to tell if one is within that margin. Signs are counted likewise. A percentage is null where the mean size is within the margin. Agreement between methods doesn't show that they're right.", "quantities": [{"quantity": "F 1s binding energy from the Fermi level, in eV", "methods_and_checks": ["Plane-wave PAW DFT in VASP 6.6.1, as the difference of total energies with and without a core hole, corrected on a surface for the hole's periodic images. Each functional takes the same structure, which r²SCAN+rVV10 in our DFT code relaxed, mostly from a learned potential's proposal. Each element's binding energies are tied to one measured line, so the functionals' agreement on their size shows little, and it's their changes between members that test them. The runs have a frozen core, and on our test molecules r²SCAN's 2p shifts of Al, Si, P and S were on average 6 to 7% larger than all-electron PySCF's, by up to 0.6 eV, and some metals' were off by as large a share or more. A small shift whose initial- and final-state parts nearly cancel can be off by a larger one. A member with unlike atoms of an element gives the sort that its note names. Unless the quantity names an element, that atom can be of another element from one member to the next, as the one that binds comes first. Outside metals each face has its own zero, its vacuum level, so a change of binding energy between faces includes that of their potentials, and spectra wouldn't show it as it stands. Members can differ in their site and coverage, and their own records have the known errors."], "members": [{"member": "NF3", "note": "1s of F, bonded to 2 Al of the surface; its sort is unchecked against measurements", "r²SCAN": 685.11, "RPBE": 685.04, "PBEsol": 685.12}, {"member": "ClF3", "note": "1s of F, bonded to 2 Al of the surface; its sort is unchecked against measurements", "r²SCAN": 685.33, "RPBE": 685.24, "PBEsol": 685.34}], "agreement": {"margin": 0.1, "all methods": {"on_each_member's_sign": {"agree": 2, "disagree": 0}, "on_each_pair's_order": {"agree": 1, "disagree": 0}}, "RPBE against r²SCAN": {"on_each_member's_sign": {"agree": 2, "disagree": 0}, "on_each_pair's_order": {"agree": 1, "disagree": 0}, "mean_difference": -0.08, "mean_absolute_difference_as_percent_of_the_mean_size": 0.0, "mean_absolute_difference_in_changes_between_members_as_percent_of_their_mean_size": 9.1}, "PBEsol against r²SCAN": {"on_each_member's_sign": {"agree": 2, "disagree": 0}, "on_each_pair's_order": {"agree": 1, "disagree": 0}, "mean_difference": 0.01, "mean_absolute_difference_as_percent_of_the_mean_size": 0.0, "mean_absolute_difference_in_changes_between_members_as_percent_of_their_mean_size": 0.0}}}, {"quantity": "shift of the named atom's line from the free molecule's, in eV", "methods_and_checks": ["Plane-wave PAW DFT in VASP 6.6.1, as the difference of total energies with and without a core hole, corrected on a surface for the hole's periodic images. Each functional takes the same structure, which r²SCAN+rVV10 in our DFT code relaxed, mostly from a learned potential's proposal. Each element's binding energies are tied to one measured line, so the functionals' agreement on their size shows little, and it's their changes between members that test them. The runs have a frozen core, and on our test molecules r²SCAN's 2p shifts of Al, Si, P and S were on average 6 to 7% larger than all-electron PySCF's, by up to 0.6 eV, and some metals' were off by as large a share or more. A small shift whose initial- and final-state parts nearly cancel can be off by a larger one. A member with unlike atoms of an element gives the sort that its note names. Unless the quantity names an element, that atom can be of another element from one member to the next, as the one that binds comes first. Outside metals each face has its own zero, its vacuum level, so a change of binding energy between faces includes that of their potentials, and spectra wouldn't show it as it stands. Members can differ in their site and coverage, and their own records have the known errors."], "members": [{"member": "NF3", "note": "1s of F, bonded to 2 Al of the surface; counted from free NF3's F bonded to N; its sort is unchecked against measurements", "r²SCAN": -4.86, "RPBE": -4.94, "PBEsol": -4.84}, {"member": "ClF3", "note": "2p3/2 of Cl, bonded to 2 Ni and Al of the surface; counted from free ClF3's Cl bonded to 3 F; its sort is unchecked against measurements", "r²SCAN": -8.99, "RPBE": -8.86, "PBEsol": -8.7}], "agreement": {"margin": 0.1, "all methods": {"on_each_member's_sign": {"agree": 2, "disagree": 0}, "on_each_pair's_order": {"agree": 1, "disagree": 0}}, "RPBE against r²SCAN": {"on_each_member's_sign": {"agree": 2, "disagree": 0}, "on_each_pair's_order": {"agree": 1, "disagree": 0}, "mean_difference": 0.025, "mean_absolute_difference_as_percent_of_the_mean_size": 1.5, "mean_absolute_difference_in_changes_between_members_as_percent_of_their_mean_size": 5.1}, "PBEsol against r²SCAN": {"on_each_member's_sign": {"agree": 2, "disagree": 0}, "on_each_pair's_order": {"agree": 1, "disagree": 0}, "mean_difference": 0.155, "mean_absolute_difference_as_percent_of_the_mean_size": 2.2, "mean_absolute_difference_in_changes_between_members_as_percent_of_their_mean_size": 6.5}}}, {"quantity": "shift from the substrate's own line, of a surface atom that the species has changed, in eV", "methods_and_checks": ["Plane-wave PAW DFT in VASP 6.6.1, as the difference of total energies with and without a core hole, corrected on a surface for the hole's periodic images. Each functional takes the same structure, which r²SCAN+rVV10 in our DFT code relaxed, mostly from a learned potential's proposal. Each element's binding energies are tied to one measured line, so the functionals' agreement on their size shows little, and it's their changes between members that test them. The runs have a frozen core, and on our test molecules r²SCAN's 2p shifts of Al, Si, P and S were on average 6 to 7% larger than all-electron PySCF's, by up to 0.6 eV, and some metals' were off by as large a share or more. A small shift whose initial- and final-state parts nearly cancel can be off by a larger one. A member with unlike atoms of an element gives the sort that its note names. Unless the quantity names an element, that atom can be of another element from one member to the next, as the one that binds comes first. Outside metals each face has its own zero, its vacuum level, so a change of binding energy between faces includes that of their potentials, and spectra wouldn't show it as it stands. Members can differ in their site and coverage, and their own records have the known errors."], "members": [{"member": "NF3", "note": "2p3/2 of surface Al bonded to 6 Ni and 2 Al, and to F and N of the species; its sort is unchecked against measurements", "r²SCAN": 0.72, "RPBE": 0.68, "PBEsol": 0.63}, {"member": "ClF3", "note": "2p3/2 of surface Al bonded to 2 Ni and Al, and to 2 F and Cl of the species; its sort is unchecked against measurements", "r²SCAN": 1.19, "RPBE": 1.14, "PBEsol": 1.09}], "agreement": {"margin": 0.1, "all methods": {"on_each_member's_sign": {"agree": 2, "disagree": 0}, "on_each_pair's_order": {"agree": 1, "disagree": 0}}, "RPBE against r²SCAN": {"on_each_member's_sign": {"agree": 2, "disagree": 0}, "on_each_pair's_order": {"agree": 1, "disagree": 0}, "mean_difference": -0.045, "mean_absolute_difference_as_percent_of_the_mean_size": 4.7, "mean_absolute_difference_in_changes_between_members_as_percent_of_their_mean_size": 2.1}, "PBEsol against r²SCAN": {"on_each_member's_sign": {"agree": 2, "disagree": 0}, "on_each_pair's_order": {"agree": 1, "disagree": 0}, "mean_difference": -0.095, "mean_absolute_difference_as_percent_of_the_mean_size": 9.9, "mean_absolute_difference_in_changes_between_members_as_percent_of_their_mean_size": 2.1}}}]}